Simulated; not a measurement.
{"formula": "Tl3Ac2PuS6", "space_group": "C2/m", "property": "relaxed structure and formation energy", "method": {"name": "r²SCAN+rVV10", "program": "dft", "known_error": "On compounds of Pa to Cm in our tests, with or without rVV10, it missed over 50 measured formation enthalpies by 0.07 to 0.08 eV per atom and 147 volumes by 2.2% on average."}, "notes": ["A learned potential took the relaxation's first steps, and DFT finished it. No distortion of lower symmetry was looked for, except any that an order of spins or orbitals brings, so the crystal may be unstable against one.", "The values with spin–orbit coupling rest on a further run, with no atom moved and the spins started along c. All the others leave it out. With Pa to Cm we haven't tested the coupling's effect on the formation energy against measurement, and it can differ much between functionals and between programs.", "The hull is built from a list of measured and predicted phases of these elements, in the same method. Most of those were relaxed by a learned potential and then loosely by DFT, which in a few left the potential's cell as it was.", "In our tests the cohesive energies of Th to Cm missed by up to 1 eV per atom.", "Without spin–orbit coupling, which lowers free atoms of Tl, Pb, Bi and Po, the cohesive energy is too high.", "The density takes Pu's mass number as 244.", "A label such as Tl1 counts that element's sites, in the structure's order.", "Our list of phases has no other structure of this formula, so none was compared.", "A partly filled 5f shell has several states in r²SCAN, and a calculation can end in one that is up to 0.1 eV per atom above the lowest, with another gap and another ranking of the magnetic orders.", "The moments on plutonium are the spins alone, without the orbital moment, which opposes the spin and is usually as large or larger. The real moments on plutonium, and their order, may be quite different, or they may vanish. With five 5f electrons plutonium's real moment is about 1 μB at most, and with six it is zero, so a larger spin here doesn't mean a larger real moment.", "Actinium and plutonium have no stable isotopes, so this crystal is radioactive.", "With spin–orbit coupling a gap in r²SCAN+rVV10 is usually too narrow, so it needn't be nearer the real one than the gap without.", "r²SCAN+rVV10 can choose the wrong magnetic order, or give one to a crystal that really has none."], "caution": "Some of these results are doubtful; see the notes after them.", "structure": {"cell": {"a": 7.486, "b": 12.911, "c": 7.736, "beta": 108.7}, "sites": [["Tl", "2a", 0, 0, 0], ["Tl", "4g", 0, 0.3335, 0], ["Ac", "4h", 0, 0.1666, 0.5], ["Pu", "2d", 0, 0.5, 0.5], ["S", "4i", 0.2536, 0, 0.7139], ["S", "8j", 0.2282, 0.3416, 0.7087]], "relaxed_in": "r²SCAN+rVV10", "before_relaxation": {"source": "a calculated one from the Alexandria database", "space_group": "C2/m", "cell": {"a": 7.511, "b": 12.998, "c": 7.829, "beta": 108.6}, "sites": [["Tl", "2a", 0, 0, 0], ["Tl", "4g", 0, 0.3351, 0], ["Ac", "4h", 0, 0.1669, 0.5], ["Pu", "2d", 0, 0.5, 0.5], ["S", "4i", 0.2531, 0, 0.7089], ["S", "8j", 0.2263, 0.3421, 0.7046]]}}, "values": {"formation_energy_eV_per_atom": -1.646, "energy_above_hull_meV_per_atom": 38, "cohesive_energy_eV_per_atom": 4.72, "band_gap_eV": 0.98, "gap_is_direct": true, "least_direct_gap_eV": 0.98, "density_g_per_cm3": 7.05, "volume_Å3_per_atom": 29.51, "magnetic_order": "antiferromagnetic", "kind_of_order_is_decided_in_this_method": false, "net_moment_μB_per_formula_unit": 0.0, "formation_energy_with_spin_orbit_eV_per_atom": -1.6, "band_gap_with_spin_orbit_eV": 0.84, "dimensions_of_bonding": 3, "is_polar": false, "nearest_neighbours_Å": {"Pu–S": 2.82, "Ac–S": 2.98, "Tl–S": 3.21}, "neighbours": {"Tl1": "6 S (4 at 3.23 and 2 at 3.35 Å) [TlS₆ octahedron, angles 78 to 102°]", "Tl2": "6 S (2 at 3.21, 2 at 3.24 and 2 at 3.37 Å) [TlS₆ octahedron, angles 79 to 98°]", "Ac": "6 S (4 at 2.98 and 2 at 2.99 Å) [AcS₆ octahedron, angles 81 to 96°]", "Pu": "6 S (4 at 2.82 and 2 at 2.85 Å) [PuS₆ octahedron, angles 87 to 93°]", "S1": "1 Pu at 2.85 Å, 2 Ac at 2.99 Å and 3 Tl (2 at 3.21 and 1 at 3.35 Å)", "S2": "1 Pu at 2.82 Å, 2 Ac at 2.98 Å and 3 Tl (1 at 3.23, 1 at 3.24 and 1 at 3.37 Å)"}, "lowest_mixture_of_other_formulas": [{"formula": "TlAc5S8", "space_group": "I-4", "share_of_atoms": 0.467, "formation_energy_eV_per_atom": -2.343, "structure_is_by_analogy": true}, {"formula": "Tl3PuS3", "space_group": "P2_1/m", "share_of_atoms": 0.467, "formation_energy_eV_per_atom": -1.05, "structure_is_from": "Alexandria"}, {"formula": "TlPuS2", "space_group": "R-3m", "share_of_atoms": 0.067, "formation_energy_eV_per_atom": -1.515, "structure_is_from": "Alexandria"}], "energy_above_that_mixture_meV_per_atom": 38}, "notes_on_the_results": {"notes": ["Through its 6 S, each Tl shares edges with 6 Tl, 4 Ac and 2 Pu, and corners with 4 Ac and 2 Pu. Through its 6 S, Ac shares edges with 6 Tl, 3 Ac and 3 Pu, and corners with 6 Tl. Through its 6 S, Pu shares edges with 6 Tl and 6 Ac, and corners with 6 Tl.", "The formation energy is relative to hcp Tl, fcc Ac, distorted δ-Pu (not its usual form, antiferromagnetic in r²SCAN+rVV10, unlike the real metal) and orthorhombic S₈.", "The magnetic order is undecided, since the lowest states are too close to rank with confidence.", "Its gap is called direct or indirect in the zone of the magnetic cell, which is twice as large as the crystal's primitive cell and folds its bands. r²SCAN puts the filled 5f levels of plutonium too high and the empty ones too low, so the real gap may be much wider than r²SCAN's.", "Spin–orbit coupling changes the gap by at most a third, and on average narrows the direct gaps by under a third of the least one, so the bands are taken not to be inverted by it. Its band edges weren't searched for again with spin–orbit coupling, so its gap with that may be too wide."]}, "run_times": {"relaxation_and_ground_state": ["The learned potential PET-OMat, first guess at the structure, which DFT may not use (12 atoms): 9 s on 4 vCPUs (Intel Xeon).", "r²SCAN+rVV10 single point (12 atoms, 3×3×3 k-mesh, spin-polarised): 2.3 min on 4 vCPUs (Intel Xeon).", "r²SCAN+rVV10 single point, 8 runs (spin-polarised): from 22 s (12 atoms, 63 k-points, light settings) to 2.6 min (12 atoms, 192 k-points) on 16 vCPUs, summing to 11 min.", "r²SCAN+rVV10 relaxation, 8 runs (spin-polarised): from 53 s (12 atoms, 63 k-points, 2 steps) to 12 min (24 atoms, 96 k-points, 2 steps) on 16 vCPUs, summing to 40 min.", "r²SCAN+rVV10 single point with band energies, 3 runs (24 atoms, spin-polarised): from 2.2 min (96 k-points, bands at 62 k-points) to 5.9 min (24 k-points, bands at 11 k-points) on 16 vCPUs (AMD EPYC), summing to 11 min.", "r²SCAN+rVV10+SOC single point with band energies (24 atoms, 24 k-points, bands at 11 k-points): 8.9 min on 16 vCPUs (AMD EPYC).", "Together these used 19 vCPU-hours."]}}